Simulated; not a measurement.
{"formula": "V3Mn2Fe", "space_group": "P4/mmm", "property": "magnetic ground state among collinear orders", "method": {"name": "r²SCAN", "program": "dft", "known_error": "On metals of V to Ni other than oxides and halides in our tests, it told rightly whether a magnet has a net moment or is an antiferromagnet in 82 of 96, made strong magnets' net moments 14% too large on average, and gave moments to 13 of 22 that have no magnetic order. Its competing phases and elements may have used any of our builds. Put on one zero, their energies agreed within 0.13 meV per atom in nine of ten, but about one magnetic run in fifty ended in another state."}, "notes": ["The moments are spins alone, and a site's is that within a sphere whose radius is about 0.4 of its atom's shortest bond.", "A label such as V1 counts that element's sites, in the structure's order.", "The polarisation is averaged over about 0.1 eV.", "Moments that are too large can reverse the polarisation's sign, as they do in iron.", "r²SCAN puts the magnetic metals Cr, Fe and Co too low in energy beside many of their compounds, so one that has been made can seem unstable, most of all where that element is among its competing phases.", "In our tests r²SCAN made most magnetic metals' net moments too large, a few by over half. A weak moment can be several times too large, and even a large one may not be real.", "r²SCAN's large moments on V made several metals' volumes over 5% too large in our tests."], "caution": "Some of these results are doubtful; see the notes after them.", "structure": {"cell": {"a": 2.977, "c": 8.978}, "sites": [["V", "1a", 0, 0, 0], ["V", "2g", 0, 0, 0.3364], ["Mn", "2h", 0.5, 0.5, 0.1661], ["Fe", "1d", 0.5, 0.5, 0.5]], "relaxed_in": "r²SCAN", "starting_structure": "a calculated one from the Alexandria database"}, "values": {"magnetic_order": "ferrimagnetic", "kind_of_order_is_decided_in_this_method": true, "net_moment_μB_per_formula_unit": 1.17, "magnetisation_T": 0.17, "site_moments_μB": {"V1": -2.02, "V2": -1.87, "Mn": 2.84, "Fe": 2.6}, "spin_polarisation_at_fermi_level_percent": 20, "list_of_orders": [{"order": "the ground state's order (spins opposed in all of the Fe–V2 pairs at 2.57 Å, none of the Fe–Fe pairs at 2.98 Å and none of the Mn–Mn pairs at 2.98 Å)", "energy_meV_per_magnetic_atom": 0}, {"order": "spins opposed in half of the Fe–Fe pairs at 2.98 Å (no moment on V, 0.1 μB on Mn and 1.9 μB on Fe)", "energy_meV_per_magnetic_atom": 227}, {"order": "spins opposed in half of the Fe–Fe pairs at 2.98 Å (no moment on V, 0.1 μB on Mn and 2.0 μB on Fe)", "energy_meV_per_magnetic_atom": 227}]}, "ground_state": {"method": "r²SCAN", "program": "dft", "energy_above_hull_meV_per_atom": 9}, "notes_on_the_results": {"notes": ["By their coarse meshes of k-points, the list's energies can be several meV off.", "Spins are opposed in all of the Fe–V2 pairs at 2.57 Å and in all of the Mn–V1 pairs at 2.58 Å.", "This is the lowest state found from 36 collinear starts. The list's distances and energies, per V or Mn or Fe atom, are from rougher runs with fewer k-points, on the structure relaxed from parallel spins. Some spins of a parallel start turned over by themselves, so there is no relaxed parallel state to compare with. The list leaves out further states, from +238 up."]}}